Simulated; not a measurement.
{"formula": "C6H3N2SBr", "space_group": "P-1", "property": "point defect", "of": {"defect": "H vacancy", "site": ["H", "2i", 0.1641, 0.3949, 0.1322]}, "method": {"name": "HSE06 supercell at one k-point, with the atoms held where r²SCAN+rVV10 left them after a search in PBEsol, and corrected for its size", "program": "VASP 6.6.1, with our DFT code for the band gap and the permittivities, and pydefect 0.10.1 for the correction"}, "notes": ["The remaining notes are on the crystal's structure and ground state.", "In a crystal of molecules, the gap in r²SCAN+rVV10 was typically 35 to 45% narrower than by G₀W₀ in our tests."], "caution": "Some of these results are doubtful; see the notes after them.", "values": {"host_band_gap_eV": 3.25, "stable_charges": [0, -1], "further_charges_may_be_stable": true, "transition_levels": [{"charges": "0/-1", "above_valence_band_eV": 2.97, "below_conduction_band_eV": 0.27}]}, "structure": {"cell": {"a": 6.982, "b": 7.142, "c": 7.582, "alpha": 68.84, "beta": 76.25, "gamma": 69.36}, "sites": [["C", "2i", 0.1661, 0.0702, 0.2378], ["C", "2i", 0.1914, 0.2553, 0.0927], ["C", "2i", 0.2012, 0.8892, 0.1953], ["C", "2i", 0.2539, 0.2609, 0.9057], ["C", "2i", 0.2625, 0.8874, 0.0043], ["C", "2i", 0.2908, 0.0762, 0.8589], ["H", "2i", 0.1224, 0.0733, 0.3839], ["H", "2i", 0.1641, 0.3949, 0.1322], ["H", "2i", 0.2769, 0.4016, 0.7961], ["N", "2i", 0.3053, 0.7253, 0.9374], ["N", "2i", 0.3563, 0.0499, 0.6852], ["S", "2i", 0.378, 0.8088, 0.7125], ["Br", "2i", 0.1789, 0.6375, 0.3869]], "relaxed_in": "r²SCAN+rVV10", "starting_structure": "a measured one from the Crystallography Open Database"}, "ground_state": {"method": "r²SCAN+rVV10", "program": "our DFT code", "energy_above_hull_meV_per_atom": 332, "magnetic_order": "none"}, "notes_on_the_results": {"notes": ["Charges from +3 to −1 were calculated, in a supercell of 104 atoms whose images lie 11.3 Å apart. There, at one mean-value k-point, away from Γ, VASP relaxed eleven defect structures with PBEsol, and then, with r²SCAN+rVV10, the best at each charge that the defect held. A relaxation stops, often at its first step in the second functional, once it is predicted to gain under 4 meV more in the first or 8 meV in the second, and that gain is counted. One that runs out of steps may have up to 50 meV left. The size correction (after Kumagai and Oba) uses a static permittivity of 2.6 to 4.1 by axis. Of three sites it is on the one that is lowest at a charge of +1, by 0.07 and 0.09 eV in PBEsol. Its other charges were started only there, and on another site its levels may differ.", "VASP then ran HSE06 on two of the defect's structures and on the perfect cell, with the atoms held. Those are the states that were stable in r²SCAN or might become so, and the hybrid hasn't tested any other charge. The valence-band top is the perfect cell's highest level, moved by r²SCAN's step from its k-point to the true top, and the gap of 3.2 eV is HSE06's by our DFT code.", "As the Fermi level rises through the gap, the defect's charge seems to go from 0 to −1. (0/−1) lies 2.97 eV above the valence-band top and 0.27 eV below the conduction-band bottom. No positive state was found to be stable in the gap.", "Counting from the valence-band top, the study from r²SCAN+rVV10's energies, in the same gap, has (0/−1) at 3.01 eV.", "At a charge of 0, with one unpaired electron and 72% of the atoms' spin on one C, its nearest C (at first 1.08 Å away) moves by under 0.05 Å on average. At a charge of −1, its nearest C (at first 1.08 Å away) moves about 0.3 Å outwards, and one C and one S have formed a bond of 2.01 Å.", "The study in r²SCAN has these doubts, which the hybrid hasn't tested. A separate search, for the crystal's doping limits, found this defect lower, with a formation energy at the valence-band top of 4.56 eV at a charge of −1, though perhaps on another site. So a stable charge or a level may be missing or wrong here.", "HSE06 often makes so wide a gap too narrow, by a few tenths of an eV or, in the widest, by over 2 eV, so levels may lie further from one edge or both than is given, and one just inside the true gap may be missed."], "on_the_method": {"known_error": "This sort of defect wasn't checked systematically, but donors' levels deeper than 0.1 eV were 0.3 eV from measured ones on average, and anion vacancies' 0.5 eV."}}, "run_times": {"this_property": ["Our DFT code, r²SCAN single point, 2 runs (26 atoms): 5 s (36 k-points) and 12 s (120 k-points) on 16 vCPUs (AMD EPYC).", "Our DFT code, r²SCAN single point with band energies, 4 runs (26 atoms): from 7 s (36 k-points, bands at 44 k-points) to 12 s (36 k-points, bands at 145 k-points) on 16 vCPUs, summing to 36 s.", "Our DFT code, HSE06 single point with band energies (26 atoms, 36 k-points, bands at 3 k-points): 2.4 min on 16 vCPUs (Intel Xeon).", "Our DFT code, r²SCAN DFPT Γ-point phonons, permittivity and Born charges with their ground state (26 atoms, 48 k-points, further k-points of its own for the field's response): 69 s on 16 vCPUs (Intel Xeon).", "pydefect, finite-size charge corrections, 11 runs: 2 to 3 s each on 4 vCPUs (AMD EPYC), summing to 29 s.", "Its runs, timed or not, include those on the perfect crystal, and the semilocal search for the defect's structures."]}}